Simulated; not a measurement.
{"formula": "Y4Ti3GeO14", "space_group": "R-3m", "property": "point defect", "of": {"defect": "F on O's site", "site": ["O", "18h", 0.1362, 0.8638, 0.6949]}, "method": {"name": "r²SCAN supercell at one k-point, searched from several starting structures in PBEsol, corrected for its size, and set against HSE06's band edges", "program": "VASP 6.6.1, with our DFT code for the band edges and the permittivity, and pydefect 0.10.1 for the correction"}, "notes": ["Only the nearest neighbours are listed, so longer bonds may be left out. In such a compound of Ti, HSE06's gap may be too wide as well as too narrow, and the levels' depths err with it. The edges' error also passes into the formation energies of charged states, and of those with a shallow or localised carrier.", "The remaining notes are on the crystal's structure and ground state.", "In a wide-gap oxide of Ti, V, Nb, Ta, Mo or W, the gap in r²SCAN is typically 0 to 15% below the measured edge of absorption, by our tests."], "caution": "Some of these results are doubtful; see the notes after them.", "values": {"host_band_gap_eV": 4.49, "stable_charges": [1, 0], "further_charges_may_be_stable": true, "transition_levels": [{"charges": "+1/0", "above_valence_band_eV": 3.77, "below_conduction_band_eV": 0.72, "kind": "electron localised at the defect"}], "formation_energy_with_fermi_level_at_valence_band_top_eV": {"+1": -2.73, "0": 1.04}, "formation_energy_with_fermi_level_in_mid_gap_eV": -0.48, "growth_for_these_energies": {"favours_the_defect": "most", "chemical_potentials_from_elements_at_0_K_eV": {"F": -4.0, "O": -2.79}, "in_equilibrium_with": ["the phases into which the crystal would decompose, in its place", "elemental Ge", "solid Y₂Ge₂O₇ from the Materials Project", "solid Y₂Ti₂O₇ (structure by analogy)", "solid YF₃ from the Materials Project", "solid TiO₂ from the Materials Project"]}, "unpaired_electrons": {"+1": 0, "0": 1}, "capture_of_a_carrier": {"charge_before": 0, "captures": "hole", "zero_phonon_line_eV": 3.77, "relaxation_energy_eV": 0.98, "mean_phonon_energy_meV": 71, "huang_rhys_factor": 13.8, "classical_barrier_to_nonradiative_capture_eV": 2.0, "emission_peak_if_radiative_eV": 2.8, "emission_width_at_300_K_eV": 0.66}}, "structure": {"cell": {"a": 7.116, "c": 17.373}, "sites": [["Y", "3a", 0, 0, 0], ["Y", "9d", 0.5, 0, 0.5], ["Ti", "9e", 0.5, 0, 0], ["Ge", "3b", 0, 0, 0.5], ["O", "6c", 0, 0, 0.1255], ["O", "18h", 0.132, 0.868, 0.4435], ["O", "18h", 0.1362, 0.8638, 0.6949]], "relaxed_in": "r²SCAN", "starting_structure": "a guess, made by putting other elements into another crystal's structure, and relaxing or resizing it with learned potentials"}, "ground_state": {"method": "r²SCAN", "program": "our DFT code", "energy_above_hull_meV_per_atom": 6, "magnetic_order": "none"}, "notes_on_the_results": {"notes": ["Charges from +1 to −1 were calculated, in a supercell of 88 atoms whose images lie 10.1 Å apart. There, at one mean-value k-point, away from Γ, VASP relaxed eleven defect structures with PBEsol, and then, with r²SCAN, the best at each charge that the defect held. A relaxation stops, often at its first step in the second functional, once it is predicted to gain under 4 meV more in the first or 8 meV in the second, and that gain is counted. One that runs out of steps may have up to 50 meV left. The size correction (after Kumagai and Oba) uses a static permittivity of 42 to 103 by axis. Of three sites it is on the one that is lowest at a charge of +1, by 0.08 and 1.05 eV in PBEsol. Its other charges were started only there, and on another site its levels may differ.", "Aligned by the mean electrostatic potential, HSE06's valence-band top lies 0.73 eV below r²SCAN's, and its conduction-band bottom 0.54 eV above r²SCAN's, whose gap is 3.22 eV with the supercell's settings. Unless it is said below, a deep level stays put while those edges move, so its depth changes by that edge's shift.", "At the level (+1/0) the electron is localised on a single Ti (one with 1 F and 5 O neighbours). Its energy is taken from the orbital that it fills, in the distorted cell with that orbital empty, since r²SCAN would spread it out, and moves with the conduction-band bottom from r²SCAN to HSE06. It isn't known whether the defect can turn negative, since no starting structure put a second electron into the first one's distortion.", "At a charge of +1, it has 2 Ti at 2.11 Å, 2 Y at 2.51 to 2.61 Å and 2 O at 2.57 Å, where O had 2 Ti at 1.96 Å, 2 Y at 2.43 to 2.48 Å and 2 O at 2.61 Å. At a charge of 0 the defect has the localised electron. 83% of its orbital is on one Ti. The Ti's 5 bonds to O, of 1.84 to 1.96 Å, lengthen by between 0.05 and 0.12 Å, and its bond to F, of 2.11 Å, shortens by 0.03 Å.", "These energies put the crystal 6 meV per atom above its competing phases of other formulas, which is within the functional's error, so it is taken as level with them, which narrows the chemical potentials' range or fixes them.", "At a charge of 0 the defect can capture a hole from the valence-band top, which frees 3.77 eV. The atoms then move, by 1.7 amu^½ Å in mass-weighted distance, and give 0.98 eV to phonons, so the emission peaks at 2.80 eV. Of that relaxation, 0.33 eV is the correction for the cell's size, mostly for the ions' polarisation beyond it. The motion and its forces are only those within the cell. By the forces that set off that motion, the phonons' mean energy is 71 meV, and so the Huang–Rhys factor is 14. That makes the band 0.62 eV wide at half its height in the cold, and 0.66 eV at 300 K. The two states' parabolas cross 2.0 eV up, which is the classical barrier to capture without light. Any error in HSE06's gap passes into these energies. Stiff modes rule the phonons' mean energy, so the Huang–Rhys factor is a lower bound. The hole is taken from its band's edge, though by this method it first traps itself in this crystal, by 0.52 eV, which would lower the zero-phonon line by as much. In our tests in GaN, this method's emission peaks were 0.15 to 0.9 eV too low.", "At a charge of −1 the extra electrons spread widely from each of the search's usual starting structures that settled in PBEsol, whose conduction band lies too low. So three distorted starting structures were relaxed again at a k-point where that band lies 0.09 eV higher. None gave a settled structure with those electrons localised in the gap. A DX centre isn't ruled out.", "By this method an electron also traps itself in the perfect crystal, by 0.56 eV, so no more than the rest of its depth binds it to the defect.", "F₂ and O₂ are taken as no richer than at 1000 K and 1 bar, and all else is at 0 K. With the Fermi level less than 2.73 eV above the valence-band top its energy is below zero, so it would form until it had pushed the Fermi level back."], "on_the_method": {"known_error": "Twenty donors' levels were 0.15 eV from measured ones on average, but the seven deeper than 0.1 eV were 0.4 off and the worst 1.4; formation energies were 0.5 eV off for Schottky and Frenkel pairs, nearly all in halides, and a like calculation of neutral oxygen vacancies was 0.8 eV off."}}, "run_times": {"this_property": ["Our DFT code, r²SCAN single point (22 atoms, 50 k-points): 5 s on 4 vCPUs (AMD EPYC).", "Our DFT code, HSE06 single point with band energies (22 atoms, 3×3×3 k-mesh, bands at 2 k-points): 47 s on 16 vCPUs (AMD EPYC).", "Our DFT code, r²SCAN single point with band energies (22 atoms, 4×4×4 k-mesh, bands at 4 k-points): 7 s on 4 vCPUs (AMD EPYC).", "Our DFT code, r²SCAN DFPT Γ-point phonons, permittivity and Born charges with their ground state (22 atoms, 50 k-points, further k-points of its own for the field's response): 40 s on 16 vCPUs (AMD EPYC).", "pydefect, finite-size charge corrections, 13 runs: 2 to 3 s each on 4 vCPUs, summing to 29 s.", "Its runs, timed or not, include those on the perfect crystal, and any on an element, but not those behind its hull of competing phases."]}}